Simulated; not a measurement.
{"formula": "In10SnS14", "space_group": "Pm", "property": "spin–orbit splittings at the band edges", "method": {"name": "r²SCAN with spin–orbit coupling", "program": "dft", "known_error": "In our tests on 11 semiconductors with no atom heavier than tellurium, r²SCAN's split-off energies were typically 5% under the measured ones (in Carrier and Wei, arXiv:cond-mat/0403409), while its gaps are usually too narrow, and its spin splittings have had only one test against measurement (Sakano et al., arXiv:1205.3005)."}, "notes": ["The bands, and so the gap, were made self-consistent with spin–orbit coupling, with no atom moved.", "Coordinates of k are in the reciprocal axes of the conventional cell.", "The remaining notes are on the crystal's structure and ground state.", "The gap in r²SCAN is typically 20 to 30% too narrow, by our tests."], "values": {"r²SCAN_gap_without_the_coupling_eV": 1.27, "r²SCAN_gap_with_the_coupling_eV": 1.26, "valence_top_at": "zone-boundary point k = (0.5, 0, −0.5)", "conduction_bottom_at": "zone-boundary point k = (0, 0, 0.5)", "valence_spin_splitting_meV": 0, "valence_spin_splitting_coefficient_α_eV_Å": 0.06, "conduction_spin_splitting_meV": 0, "conduction_spin_splitting_coefficient_α_eV_Å": "under 0.05"}, "structure": {"cell": {"a": 9.095, "b": 3.908, "c": 17.083, "beta": 101}, "sites": [["In", "1a", 0, 0, 0], ["In", "1a", 0.0162, 0, 0.5114], ["In", "1a", 0.2227, 0, 0.4116], ["In", "1a", 0.3954, 0, 0.661], ["In", "1a", 0.6939, 0, 0.1315], ["In", "1b", 0.0548, 0.5, 0.2067], ["In", "1b", 0.1135, 0.5, 0.7493], ["In", "1b", 0.3665, 0.5, 0.0617], ["In", "1b", 0.6728, 0.5, 0.5584], ["In", "1b", 0.8412, 0.5, 0.8019], ["Sn", "1a", 0.6596, 0, 0.3346], ["S", "1a", 0.1842, 0, 0.1377], ["S", "1a", 0.2899, 0, 0.7882], ["S", "1a", 0.4718, 0, 0.5166], ["S", "1a", 0.4939, 0, 0.0084], ["S", "1a", 0.7772, 0, 0.8828], ["S", "1a", 0.854, 0, 0.6125], ["S", "1a", 0.9001, 0, 0.2625], ["S", "1b", 0.1398, 0.5, 0.9515], ["S", "1b", 0.1864, 0.5, 0.6076], ["S", "1b", 0.2741, 0.5, 0.3286], ["S", "1b", 0.5573, 0.5, 0.195], ["S", "1b", 0.5877, 0.5, 0.6968], ["S", "1b", 0.8011, 0.5, 0.4325], ["S", "1b", 0.8535, 0.5, 0.0771]], "relaxed_in": "r²SCAN", "starting_structure": "a calculated one from the Alexandria database"}, "ground_state": {"method": "r²SCAN", "program": "dft", "energy_above_hull_meV_per_atom": 25, "magnetic_order": "none"}, "notes_on_the_results": {"notes": ["Without the coupling, neither edge is a threefold level that lies clear of the other bands, so no split-off energy is given.", "Spins at the valence edge: the band's two branches lie within 1 meV of each other. Near the zone-boundary point k = (0.5, 0, −0.5) they part by 2αk, with a linear coefficient α of 0.06 eV Å roughly along [2 0 1], under 0.05 along [0 1 0], and next to nothing at right angles to both. The spins turn the opposite way to k as k goes round the point, in Dresselhaus's pattern. Their component along any one axis makes up at most 70% of their squared length, with each direction of k weighted by its splitting squared. Rashba's pattern makes up 4% of the spins' squared length, with the same weights.", "Spins at the conduction edge: the band's two branches lie within 1 meV of each other. Near the zone-boundary point k = (0, 0, 0.5) they have no splitting that is linear in k, or one with a coefficient under 0.05 eV Å. The fit gives about 0.032, which is too small to be resolved here."]}, "run_times": {"this_property": ["r²SCAN+SOC single point with band energies (25 atoms, 16 k-points, with a search for the band edges over many further k-points): 6.9 min on 16 vCPUs (Intel Xeon)."]}}